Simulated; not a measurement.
{"formula": "CaLaFe2O6", "space_group": "Pmn2_1", "property": "surface energy and band edges", "of": {"face": "(1 0 0)", "terminations": ["CaLaO2, with 2 O at 1.63 Å beneath it as cut", "2 O, with 2 Fe at 0.27 Å beneath it as cut"]}, "method": {"name": "r²SCAN on a slab", "program": "dft"}, "notes": ["The slab's two sides differ, so its energy and stress are their means, and any pair of numbers is in the order of the terminations.", "The slab is bare and stoichiometric. A learned potential (PET-OMat) chose its cut.", "The remaining notes are on the crystal's structure and ground state.", "r²SCAN can choose the wrong magnetic order, or give one to a crystal that really has none."], "caution": "Some of these results are doubtful; see the notes after them.", "values": {"mean_surface_energy_J_per_m2": null, "ionisation_energy_eV": null, "electron_affinity_eV": null}, "structure": {"cell": {"a": 7.607, "b": 5.527, "c": 5.417}, "sites": [["Ca", "2a", 0, 0.2043, 0], ["La", "2a", 0, 0.7161, 0.4844], ["Fe", "4b", 0.2474, 0.2486, 0.4889], ["O", "2a", 0, 0.2618, 0.5691], ["O", "2a", 0, 0.7604, 0.9335], ["O", "4b", 0.2115, 0.4534, 0.2109], ["O", "4b", 0.2174, 0.9611, 0.2662]], "relaxed_in": "r²SCAN", "starting_structure": "a calculated one from the Materials Project", "slab": {"atoms": 120, "thickness_A": 22.8, "surface_cell": {"a": 7.74, "b": 7.74, "gamma": 91.2}}}, "ground_state": {"method": "r²SCAN", "program": "dft", "energy_above_hull_meV_per_atom": 5, "magnetic_order": "antiferromagnetic"}, "notes_on_the_results": {"notes": ["As cut, the slab seems to have an electric field inside, from a polar cut or from charge that passes between its sides, and it wasn't relaxed. Another termination of this face needn't have one. Such a field tilts a slab's levels, and makes its energy depend on its thickness. So its figures are unreliable, and none is given as a value.", "The cut breaks 10.0 Ca–O (2.39 to 2.66 Å), 10.0 La–O (2.46 to 2.67 Å) and 6.7 Fe–O (1.91 to 1.98 Å) bonds per nm², for the two new faces together.", "In r²SCAN+U (U = 2.5 eV on Fe) the crystal is a metal. Here it's relaxed and cut without the U, which our slabs keep only for closed shells, or for magnets with a clear gap. The slab's d or f electrons may still have settled in other orbitals than the crystal's, which isn't checked directly.", "The remaining notes are on the crystal's structure and ground state.", "In its magnetic order, a distortion strains the crystal by up to 0.2% and shifts atoms by up to 0.04 Å, which is averaged out in the structure that is given.", "Without a U, the gap in r²SCAN of a compound with moments on an open d shell can be several times too narrow."], "on_the_method": {"known_error": "None applies, since it gives no value."}}, "run_times": {"this_property": ["The learned potential PET-OMat, first guess at the structure, which DFT may not use (40 atoms): 10 s on 4 vCPUs (AMD EPYC).", "The learned potential PET-OMat, screening and relaxations of candidate slabs, 4 runs: from 1.9 min (at most 96 atoms, 1 face) to 8.2 min (at most 200 atoms, 8 faces) on 16 vCPUs (AMD EPYC), summing to 15 min.", "r²SCAN relaxation in a fixed cell, 6 runs (9 k-points, spin-polarised, cell with vacuum): from 2.1 min (80 atoms, 8 steps) to 16 min (120 atoms, 7 steps) on 16 vCPUs, summing to 53 min.", "r²SCAN single point, 16 runs (spin-polarised): from 32 s (40 atoms, 63 k-points) to 16 min (40 atoms, 441 k-points) on 16 vCPUs, summing to 80 min.", "r²SCAN single point, 2 runs (120 atoms, 49 k-points, spin-polarised, cell with vacuum): 14 to 16 min each on 32 vCPUs (Intel Xeon).", "r²SCAN single point with band energies, 5 runs (spin-polarised): from 37 s (40 atoms, 16 k-points, bands at 1 k-point) to 8.3 min (120 atoms, 12 k-points, bands at 14 k-points, cell with vacuum) on 16 vCPUs, summing to 22 min.", "HSE06 single point with band energies, 2 runs (40 atoms, 16 k-points, bands at 6 k-points, spin-polarised): 2.7 to 5.7 min each on 32 vCPUs (Intel Xeon).", "PBEsol+U single point, 2 runs (40 atoms, 9 k-points, spin-polarised): 39 to 54 s each on 4 vCPUs (Intel Xeon).", "PBEsol+U search for the lowest filling of the orbitals (40 atoms, 9 k-points, spin-polarised, light settings): 59 s on 4 vCPUs (Intel Xeon).", "HSE06 single point, 3 runs (80 atoms, spin-polarised, cell with vacuum): from 3.1 min (4 k-points) to 17 min (9 k-points) on 16 vCPUs, summing to 24 min.", "Together these used 72 vCPU-hours.", "These runs were for 4 cuts of its faces together."]}}